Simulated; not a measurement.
{"formula": "Gd2Ta2O7Cl2", "space_group": "C2/m", "property": "magnetic ordering temperature, exchange couplings and magnons", "method": {"name": "r²SCAN fit to collinear orders' energies, with a classical Monte Carlo", "program": "The DFT code and UppASD 6.0.2", "known_error": "Our tests had too few crystals with such spins to give its error."}, "notes": ["These values belong to the calculated collinear order, which may well not be the real one, and another order would have others.", "The couplings are from the energies of collinear orders, with the relaxed crystal held. 14 runs were made, in cells of up to 26 atoms. The k-meshes have 27 to 48 points.", "The model leaves out anisotropy, which can hold a collinear order against a small gain.", "The Curie–Weiss temperature is much rougher than an ordering temperature, and can have the wrong sign where couplings compete.", "A coupling's neighbours are the number of such pairs that an atom of its first site has, on average.", "With the same couplings, quantum spins S would have mean-field and Curie–Weiss temperatures (S + 1)/S times as large as these classical ones.", "The model leaves out the spins' dipolar energy, which matters where they order at a few kelvin.", "The values leave out spin–orbit coupling.", "The remaining notes are on the crystal's structure and ground state.", "In a wide-gap oxide of Ti, V, Nb, Ta, Mo or W, the gap in r²SCAN is typically 0 to 15% below the measured edge of absorption, by our tests.", "r²SCAN can choose the wrong magnetic order, or give one to a crystal that really has none."], "caution": "Some of these results are doubtful; see the notes after them.", "values": {"neel_temperature_K": null, "mean_field_temperature_K": null, "curie_weiss_temperature_K": -2.9, "model_keeps_the_order": false, "magnon_bandwidth_meV": null, "mean_spins_with_what_they_induce_μB": {"Gd": 7.0}, "chief_couplings": [{"pair": "Gd–Gd", "distance_Å": 3.83, "neighbours": 2, "spins": "half opposed", "J_meV": -0.29}, {"pair": "Gd–Gd", "distance_Å": 3.89, "neighbours": 2, "spins": "opposed", "J_meV": -0.28}, {"pair": "Gd–Gd", "distance_Å": 4.65, "neighbours": 2, "spins": "half opposed", "J_meV": 0.2}, {"pair": "Gd–Gd", "distance_Å": 5.43, "neighbours": 1, "spins": "opposed", "J_meV": -0.01}, {"pair": "Gd–Gd", "distance_Å": 6.68, "neighbours": 2, "spins": "parallel", "J_meV": 0.0}]}, "structure": {"cell": {"a": 15.288, "b": 3.891, "c": 6.842, "beta": 113.97}, "sites": [["Gd", "4i", 0.3056, 0, 0.3374], ["Ta", "4i", 0.0349, 0, 0.3007], ["O", "2a", 0, 0, 0], ["O", "4i", 0.0822, 0, 0.6559], ["O", "4i", 0.1773, 0, 0.4357], ["O", "4i", 0.4516, 0, 0.6565], ["Cl", "4i", 0.3205, 0, 0.9345]], "relaxed_in": "r²SCAN", "starting_structure": "a calculated one from the Open Quantum Materials Database"}, "ground_state": {"method": "r²SCAN", "program": "dft", "energy_above_hull_meV_per_atom": 0, "magnetic_order": "antiferromagnetic"}, "notes_on_the_results": {"notes": ["They are fitted to E = −Σ J e·e over pairs of unit vectors, so a positive J favours parallel spins. There are 6 couplings, out to 6.8 Å, which take in those of longer bonds. Of the couplings, 1 is too small to tell from none, and taken as none. The fit has no separate term for one bond within that reach, at 6.71 Å, so its coupling is either missing or taken in by others. The model lacks a coupling between spins two steps apart along a row of neighbours, at 7.8 Å, which no order in a merely doubled cell can show. The fit misses the energies by 0.00 meV per spin, where those energies span 1.1 meV per spin.", "All of one atom's couplings add up to: Gd +0.57 meV. In such a sum each counts as positive where it favours this order. In the model, parallel spins lie 0.66 meV per spin above this order, with the structure held.", "Cooled in UppASD, the model ends in a spiral or canted state, 0.10 meV per spin below this order. That gain is 26.6% of the cooled state's energy. In that state the Gd–Gd pairs at 3.83 Å that are parallel in this order have a mean cosine of −0.43, and the Gd–Gd pairs at 4.65 Å that are opposed in this order have a mean cosine of +0.44.", "In a classical Monte Carlo (UppASD) the cooled state orders at 1.1 K, against 3.0 K in mean field. Since that state isn't the collinear order that was calculated, neither of its temperatures is given as a value."]}, "run_times": {"this_property": ["r²SCAN single point, 12 runs (26 atoms, spin-polarised): from 11 s (36 k-points) to 30 s (3×3×3 k-mesh) on 16 vCPUs, summing to 4.0 min.", "r²SCAN single point, 2 runs (13 atoms, 48 k-points, spin-polarised): 21 to 38 s each on 4 vCPUs (Intel Xeon).", "UppASD, classical Heisenberg Monte Carlo temperature scan with the model's ground state (4 spins and 18 couplings per cell, supercells of some thousands of spins): 23 s on 16 vCPUs (Intel Xeon).", "Together these used 74 vCPU-minutes."]}}